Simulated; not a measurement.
{"formula": "MnFeZn2", "space_group": "P4mm", "property": "magnetic ground state among collinear orders", "method": {"name": "r²SCAN", "program": "dft", "known_error": "On metals of V to Ni other than oxides and halides in our tests, it told rightly whether a magnet has a net moment or is an antiferromagnet in 82 of 96, made strong magnets' net moments 14% too large on average, and gave moments to 13 of 22 that have no magnetic order. Its competing phases and elements may have used any of our builds. Put on one zero, their energies agreed within 0.13 meV per atom in nine of ten, but about one magnetic run in fifty ended in another state."}, "notes": ["The moments are spins alone, and a site's is that within a sphere whose radius is about 0.4 of its atom's shortest bond.", "A label such as Zn1 counts that element's sites, in the structure's order.", "Moments that are too large can reverse the polarisation's sign, as they do in iron.", "r²SCAN puts the magnetic metals Cr, Fe and Co too low in energy beside many of their compounds, so one that has been made can seem unstable, most of all where that element is among its competing phases.", "In our tests r²SCAN made most magnetic metals' net moments too large, a few by over half. A weak moment can be several times too large, and even a large one may not be real."], "caution": "Some of these results are doubtful; see the notes after them.", "values": {"magnetic_order": "ferromagnetic", "kind_of_order_is_decided_in_this_method": false, "net_moment_μB_per_formula_unit": 6.36, "magnetisation_T": 1.37, "site_moments_μB": {"Mn": 3.69, "Fe": 2.89, "Zn1": -0.06, "Zn2": -0.05}, "spin_polarisation_at_fermi_level_percent": -19, "list_of_orders": [{"order": "parallel spins", "energy_meV_per_magnetic_atom": 0}, {"order": "spins opposed in none of the Mn–Mn pairs at 2.63 Å, none of the Fe–Mn pairs at 2.68 Å and all at 6.17 Å", "energy_meV_per_magnetic_atom": 2.7}, {"order": "spins opposed in all of the Mn–Mn pairs at 2.63 Å, half of the Fe–Mn pairs at 2.68 Å and half at 6.17 Å", "energy_meV_per_magnetic_atom": 30}, {"order": "Fe opposed to Mn (spins opposed in none of the Mn–Mn pairs at 2.63 Å, all of the Fe–Mn pairs at 2.68 Å and all at 6.17 Å)", "energy_meV_per_magnetic_atom": 118}]}, "structure": {"cell": {"a": 2.633, "c": 7.805}, "sites": [["Mn", "1a", 0, 0, 0], ["Fe", "1b", 0.5, 0.5, 0.2469], ["Zn", "1a", 0, 0, 0.4884], ["Zn", "1b", 0.5, 0.5, 0.7426]], "relaxed_in": "r²SCAN", "starting_structure": "a calculated one from the Alexandria database"}, "ground_state": {"method": "r²SCAN", "program": "dft", "energy_above_hull_meV_per_atom": 70}, "notes_on_the_results": {"notes": ["By their coarse meshes of k-points, the list's energies can be several meV off.", "The polarisation is averaged over about 0.1 eV, and is negative since it favours the minority spin.", "The magnetic order is undecided, since the lowest states are too close to rank with confidence. One of them has opposed spins and no net moment, and the values are for another.", "This is the lowest state found from 15 collinear starts. The list's distances and energies, per Mn or Fe atom, are from rougher runs with fewer k-points, on the structure relaxed from parallel spins. With the two compared states relaxed and with the full k-points, the best other state lies 0.7 meV per Mn or Fe atom higher. The list leaves out further states, from +93 up."]}}